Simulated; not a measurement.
{"formula": "Y4CoAt5", "space_group": "C2/m", "property": "altermagnetism and spin splitting", "method": {"name": "r²SCAN+rVV10", "program": "dft", "known_error": "Its classing of a given order agreed with a second analysis for all 137 antiferromagnets in our tests, so it is as sure as the calculated order and structure."}, "notes": ["The values leave out spin–orbit coupling.", "The remaining notes are on the crystal's structure and ground state.", "Nearly all the compounds of At from which the hull is built are copies of like elements' compounds, so a missing competing phase is likelier than usual."], "caution": "The crystal's structure or ground state is in some doubt; see the notes after the results.", "structure": {"cell": {"a": 19.521, "b": 4.112, "c": 8.895, "beta": 103.06}, "sites": [["Y", "4i", 0.1384, 0, 0.0695], ["Y", "4i", 0.5, 0, 0.1951], ["Co", "2a", 0, 0, 0], ["At", "2c", 0, 0, 0.5], ["At", "4i", 0.3246, 0, 0.1804], ["At", "4i", 0.3306, 0, 0.6487]], "relaxed_in": "r²SCAN+rVV10", "starting_structure": "a guess, made by putting other elements into another crystal's structure, with its cell estimated from like compounds, by learned potentials and a fit to DFT's volumes"}, "values": {"is_altermagnet": false, "largest_spin_moment_within_a_sphere_μB": 0.87}, "ground_state": {"method": "r²SCAN+rVV10", "program": "dft", "energy_above_hull_meV_per_atom": 2, "magnetic_order": "antiferromagnetic"}, "notes_on_the_results": {"notes": ["In the calculated order, spins are opposed in all of the Co–Co pairs at 4.11 Å. The real crystal's pattern can be another.", "It isn't an altermagnet, since a translation takes one spin's atoms to the other's, which makes the two spins' bands the same at every k-point. None of the orders that were searched is one.", "The remaining notes are on the crystal's structure and ground state.", "r²SCAN puts the magnetic metals Cr, Fe and Co too low in energy beside many of their compounds, so one that has been made can seem unstable, most of all where that element is among its competing phases. Spin–orbit coupling, left out unless a result names it, is strong in At. In our r²SCAN tests it raised four astatides' formation energies by 0.2 eV per At atom, lowered KAtF₄'s by as much, and narrowed the astatides' gaps by up to 0.9 eV.", "Only some starts reach its moments, and DFT often gives such a metal moments that the real one lacks, so this one's may not be real."]}}